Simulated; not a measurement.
{"formula": "LuH2", "space_group": "Fm-3m", "property": "the elastic constants, and the bulk, shear and Young's moduli, in a hybrid", "method": {"name": "small strains in a hybrid, starting from the crystal as relaxed in r²SCANh", "program": "dft", "run_in": "r²SCANh", "as_run": ["The DFT code strained the relaxed crystal in r²SCANh. Its stresses are corrected for a coarse k-mesh by runs of r²SCAN. r²SCAN has next to no gap there, so that correction is rough. With unscreened exchange a metal's shear constants may be further off."], "in_general": "The crystal is strained slightly along each independent direction, in the hybrid that relaxed it and its own magnetic order. Each cell's atoms are relaxed on a coarse k-mesh, and r²SCAN's change of stress on a fine one corrects for that, except in a magnetic or correlated insulator, or where a strain nearly closes r²SCAN's gap. The moduli are Hill's means at 0 K. The DFT code relaxes the crystal and each strained cell's atoms, and gives the stresses. Our own scripts combine them and fit the constants."}, "caution": "Some of these results are doubtful; see the notes after them.", "structure": {"cell": {"a": 5.001}, "sites": [["Lu", "4a", 0, 0, 0], ["H", "8c", 0.25, 0.25, 0.25]], "relaxed_in": "r²SCANh", "starting_structure": "a measured one from the Crystallography Open Database"}, "values": {"bulk_modulus_in_GPa": 98, "shear_modulus_in_GPa": 68, "Young's_modulus_in_GPa": 166}, "notes_on_the_results": {"notes": ["The DFT code strained the relaxed crystal in r²SCANh. Its stresses are corrected for a coarse k-mesh by runs of r²SCAN. r²SCAN has next to no gap there, so that correction is rough. With unscreened exchange a metal's shear constants may be further off.", "Elastic constants in GPa (atoms relaxed under strains of about 2%): C₁₁ = 161, C₁₂ = 65.7, C₄₄ = 86.6.", "A polycrystal, by Hill's mean: bulk modulus 97.6 GPa, shear modulus 68.2 GPa, Young's modulus 166 GPa, Poisson's ratio 0.22.", "With 1,000 k-points on the coarse mesh in place of 729, the bulk and shear moduli are 97.6 and 68.5 GPa, and single strains' stiffnesses move by up to 1%.", "Held at the hybrid's lattice and not its own, and with its atoms relaxed, r²SCAN gives a bulk modulus of 95.6 GPa and a shear modulus of 66.9 GPa."], "on_the_method": {"caveats": ["With 1,000 k-points on the coarse mesh in place of 729, the bulk and shear moduli are 97.6 and 68.5 GPa, and single strains' stiffnesses move by up to 1%."]}}, "run_times": {"this_calculation": ["r²SCAN relaxation in a fixed cell for the elastic constants (3 atoms, 21×21×21 k-mesh, 1 step): 7 s on 4 vCPUs (Intel Xeon).", "r²SCAN relaxation in a fixed cell for the elastic constants, 2 runs (3 atoms, 21×21×21 k-mesh, 3 steps): 14 to 23 s each on 16 vCPUs.", "r²SCANh relaxation in a fixed cell for the elastic constants, 2 runs (3 atoms, 9×9×9 k-mesh, 3 steps): 68 to 91 s each on 16 vCPUs (AMD EPYC).", "r²SCAN single point for the elastic constants, 6 runs (3 atoms): from 3 s (9×9×9 k-mesh) to 26 s (21×21×21 k-mesh) on 4 vCPUs, summing to 58 s.", "r²SCANh single point for the elastic constants, 2 runs (3 atoms, 10×10×10 k-mesh): 36 to 53 s each on 16 vCPUs.", "Together these used 80 vCPU-minutes."]}}